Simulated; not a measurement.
{"formula": "SrCu2AgSb2", "space_group": "P-3m1", "property": "optical response and colour of a metal", "method": {"name": "r²SCAN", "program": "dft", "known_error": "In our tests on 21 metals, its reflectance near 633 nm missed the measured one by 4 percentage points in the median, but by 19 to 28 in copper, TiN and AuAl₂, and in an earlier test by 38 in VN."}, "notes": ["The spectrum is that of independent particles, without local fields or spin–orbit coupling. The free electrons' damping isn't calculated, but taken as 0.1 eV. The transitions between bands are smeared by 0.1 eV, and their lifetimes, which would smooth peaks and dips, are left out.", "A reflectance is a flat surface's at normal incidence, and the colour is that of its mirror reflection in daylight. They and ε are means over polarisations. The film is free-standing and has that mean ε, and the sunlight is AM1.5G. The sphere is far smaller than the wavelength, and a value for a range is a mean over photon energy. The dip is the lowest clear local minimum from 390 to 750 nm, and its place is only rough.", "r²SCAN puts the filled d bands of Cu too high, so any transitions from them begin too low, in a true metal by some tenths of an eV.", "The lowest plasmon is taken as the first energy at which ε₁ rises through zero with an ε₂ under 2, or under 5 if that zero is sharp. The strongest peak of energy loss can lie far higher. Over 8 eV ε₁ often grazes zero, so the plasmon can be many eV wide, and another zero could have counted. Its energy hasn't been tested against measurement."], "structure": {"cell": {"a": 4.413, "c": 7.882}, "sites": [["Sr", "1a", 0, 0, 0], ["Cu", "2d", "1/3", "2/3", 0.3684], ["Ag", "1b", 0, 0, 0.5], ["Sb", "2d", "1/3", "2/3", 0.728]], "relaxed_in": "r²SCAN", "starting_structure": "a calculated one from the Open Quantum Materials Database"}, "values": {"unscreened_plasma_energy_of_free_electrons_eV": 3.4, "least_unscreened_plasma_energy_over_polarisations_eV": 2.24, "polarisation_of_plasmon_and_onset": "across c", "lowest_plasmon_eV": 13.01, "interband_onset_eV": null, "reflectance_percent": {"450 nm": 44, "550 nm": 40, "633 nm": 33, "650 nm": 32}, "permittivity_at_633_nm": {"ε1": 9.0, "ε2": 8.2}, "dip_in_reflectance": {"wavelength_nm": 700, "reflectance_percent": 30}, "interband_ε2": {"0.5 eV": 51, "0.75 eV": 17, "1 eV": 8.4, "1.25 eV": 5.6, "1.5 eV": 8.9, "2 eV": 8.3, "3 eV": 14, "5 eV": 7.5}, "colour_CIELAB": {"L*": 69, "a*": -4, "b*": -5, "C*": 7}, "sunlight_absorbed_by_an_opaque_piece_percent": 55, "daylight_through_a_10_nm_film_percent": 35, "width_of_hyperbolic_range_eV": 0.2, "absorption_of_a_small_sphere_in_water_um2_per_um3": {"400 to 700 nm": 11, "700 to 1350 nm": 10}, "mean_interband_ε2_from_800_to_2500_nm": 14}, "ground_state": {"method": "r²SCAN", "program": "dft", "energy_above_hull_meV_per_atom": 87, "magnetic_order": "none"}, "notes_on_the_results": {"notes": ["The free electrons' plasma energy is 3.40 eV (3.9 across c and 2.2 along c). The plasmon is given for light polarised across c, where the crystal conducts best. That polarisation's ε₁ first rises through zero at 1.46 eV, but with an ε₂ of 7.2 that is too damped to count as a plasmon. The lowest zero that is sharp, or has little loss, is the plasmon at 13.01 eV.", "Up to 8 eV, the mean ε₂ of the transitions between bands has a local peak of 15 at 2.8 eV. For light polarised across c, the ε₂ of the transitions between bands is already over 1 at 0.3 eV, the lowest energy that is looked at, so no onset is given. A clear window, in which it stays under 1 just above the plasmon, is looked for only where the plasmon lies under 5 eV.", "At 633 nm, by axis, ε is 8.0 + 5.3i across c and 11 + 14i along c. Depending on the polarisation, it reflects 28% across c and 42% along c, a contrast of 14 points.", "Between 0.5 and 5 eV, a small sphere of it in water absorbs with its most prominent peak at 1.32 eV, where its cross-section for each volume is 15 μm² per μm³ and ε is −2.6 + 6.6i for the polarisation that absorbs most. By 5 eV that cross-section has risen further, to 68. The sphere's plasmon needs ε₁ near −3.5 and a small ε₂.", "From 0.96 eV to 1.16 eV the crystal is hyperbolic: ε₁ is negative for one polarisation and positive for another, and in both larger in size than ε₂. The loss matters least at 1.02 eV, where ε is −14 + 11i across c and 8.0 + 5.9i along c. Its lower end is set by the positive ε₁, and just beyond it ε is 6.6 + 6.7i along c. Its upper end is set by the negative ε₁, and just beyond it ε is −7.8 + 7.9i across c."]}, "run_times": {"this_property": ["r²SCAN single point with independent-particle optics (6 atoms, 576 k-points, 92 bands, k·p interpolation between the k-points): 59 s on 4 vCPUs (AMD EPYC)."]}}